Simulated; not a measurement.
{"formula": "NdHO", "space_group": "P4/nmm", "property": "shifts of the vibrations at Γ with pressure", "method": {"name": "harmonic modes at Γ, from force constants by perturbation theory in r²SCAN, in cells with 2% less and more volume, with the shape and atoms relaxed", "program": "Our DFT code, with our own scripts for the modes and their slopes", "known_error": "In our tests on 14 insulators without moments, half of 62 measured slopes, all under 10 cm⁻¹ per GPa, were met within 0.4, and nine in ten within 1.1."}, "notes": ["A Grüneisen parameter is −d ln ν/d ln V, and a slope is that times the frequency over the bulk modulus, both at zero pressure and 0 K.", "In our tests, two codes' Grüneisen parameters differed by up to 0.15 for lines above 170 cm⁻¹, and mostly by up to 0.4 for those from 90 to 150, and none under 90 was compared. For a line near 90 cm⁻¹ that pressure softens fast, they were −5.9 and −4.4.", "Polar modes are taken at their transverse frequencies.", "Our tests of these vibrations against measurement had no crystal with a partly filled 4f shell in the core.", "The remaining notes are on the crystal's structure and ground state.", "A real form can lie above another if it is made at high pressure or temperature. DFT can also misrank two forms, as r²SCAN puts rutile above anatase, and hcp Co above bcc.", "Nd is calculated as trivalent, with its 4f electrons held in the core, so their moment and levels are left out. Its PAW file is pslibrary's, regenerated with an added f projector that was set by agreement with VASP.", "The gap in r²SCAN is usually too narrow, but the 4f levels that are left out, above all Pr's and Tb's, can really lie inside a wide gap, and make the real one narrower still."], "caution": "The crystal's structure or ground state is in some doubt; see the notes after the results.", "structure": {"origin_choice": 2, "cell": {"a": 7.894, "c": 5.575}, "sites": [["Nd", "2a", 0.75, 0.25, 0], ["Nd", "2c", 0.25, 0.25, 0.0538], ["Nd", "4e", 0, 0, 0.5], ["O", "8i", 0.25, 0.5147, 0.2561], ["H", "8i", 0.25, 0.0206, 0.7529]], "relaxed_in": "r²SCAN", "starting_structure": "a calculated one from the Materials Project"}, "values": {"highest_mode_slope_cm-1_per_GPa": 10.1, "highest_mode_gruneisen_parameter": 1.05, "least_gruneisen_parameter_of_modes_from_50_cm-1": 0.75, "modes": [{"frequency_cm-1": 88, "symmetry": "A1u", "allowed_in": "neither Raman nor infrared", "gruneisen_parameter": 0.9, "slope_cm-1_per_GPa": 0.7, "kinetic_energy_and_motion": "Nd 95%"}, {"frequency_cm-1": 89, "symmetry": "B1u", "allowed_in": "neither Raman nor infrared", "gruneisen_parameter": 1.0, "slope_cm-1_per_GPa": 0.8, "kinetic_energy_and_motion": "Nd 99%"}, {"frequency_cm-1": 98, "symmetry": "Eg", "allowed_in": "Raman", "gruneisen_parameter": 0.8, "slope_cm-1_per_GPa": 0.7, "kinetic_energy_and_motion": "Nd 97%"}, {"frequency_cm-1": 107, "symmetry": "Eu", "allowed_in": "infrared", "gruneisen_parameter": 1.6, "slope_cm-1_per_GPa": 1.5, "kinetic_energy_and_motion": "Nd 97%"}, {"frequency_cm-1": 118, "symmetry": "Eu", "allowed_in": "infrared", "gruneisen_parameter": 1.4, "slope_cm-1_per_GPa": 1.5, "kinetic_energy_and_motion": "Nd 99%"}, {"frequency_cm-1": 124, "symmetry": "B1u", "allowed_in": "neither Raman nor infrared", "gruneisen_parameter": 1.7, "slope_cm-1_per_GPa": 1.9, "kinetic_energy_and_motion": "Nd 99%"}, {"frequency_cm-1": 128, "symmetry": "A2u", "allowed_in": "infrared", "gruneisen_parameter": 1.4, "slope_cm-1_per_GPa": 1.6, "kinetic_energy_and_motion": "Nd 98%"}, {"frequency_cm-1": 129, "symmetry": "Eu", "allowed_in": "infrared", "gruneisen_parameter": 1.6, "slope_cm-1_per_GPa": 1.8, "kinetic_energy_and_motion": "Nd 98%"}, {"frequency_cm-1": 131, "symmetry": "B1g", "allowed_in": "Raman", "gruneisen_parameter": 1.5, "slope_cm-1_per_GPa": 1.7, "kinetic_energy_and_motion": "Nd 96%"}, {"frequency_cm-1": 139, "symmetry": "A1g", "allowed_in": "Raman", "gruneisen_parameter": 1.1, "slope_cm-1_per_GPa": 1.4, "kinetic_energy_and_motion": "Nd 96%"}, {"frequency_cm-1": 165, "symmetry": "A2u", "allowed_in": "infrared", "gruneisen_parameter": 1.2, "slope_cm-1_per_GPa": 1.7, "kinetic_energy_and_motion": "Nd 99%"}, {"frequency_cm-1": 167, "symmetry": "B2u", "allowed_in": "neither Raman nor infrared", "gruneisen_parameter": 1.7, "slope_cm-1_per_GPa": 2.5, "kinetic_energy_and_motion": "Nd 98%"}, {"frequency_cm-1": 171, "symmetry": "Eg", "allowed_in": "Raman", "gruneisen_parameter": 1.37, "slope_cm-1_per_GPa": 2.1, "kinetic_energy_and_motion": "Nd 96%"}, {"frequency_cm-1": 216, "symmetry": "Eu", "allowed_in": "infrared", "gruneisen_parameter": 1.07, "slope_cm-1_per_GPa": 2.0, "kinetic_energy_and_motion": "Nd 100%"}, {"frequency_cm-1": 217, "symmetry": "A2u", "allowed_in": "infrared", "gruneisen_parameter": 1.14, "slope_cm-1_per_GPa": 2.2, "kinetic_energy_and_motion": "Nd 99%"}, {"frequency_cm-1": 238, "symmetry": "A1u", "allowed_in": "neither Raman nor infrared", "gruneisen_parameter": 3.39, "slope_cm-1_per_GPa": 7.1, "kinetic_energy_and_motion": "O 92%; stretches Nd–O"}, {"frequency_cm-1": 274, "symmetry": "B2u", "allowed_in": "neither Raman nor infrared", "gruneisen_parameter": 2.14, "slope_cm-1_per_GPa": 5.2, "kinetic_energy_and_motion": "O 96%; stretches Nd–O"}, {"frequency_cm-1": 279, "symmetry": "Eu", "allowed_in": "infrared", "gruneisen_parameter": 2.06, "slope_cm-1_per_GPa": 5.1, "kinetic_energy_and_motion": "O 91%; stretches Nd–O"}, {"frequency_cm-1": 306, "symmetry": "B1g", "allowed_in": "Raman", "gruneisen_parameter": 1.62, "slope_cm-1_per_GPa": 4.4, "kinetic_energy_and_motion": "O 94%; stretches Nd–O"}, {"frequency_cm-1": 319, "symmetry": "Eu", "allowed_in": "infrared", "gruneisen_parameter": 2.39, "slope_cm-1_per_GPa": 6.7, "kinetic_energy_and_motion": "O 91%; stretches Nd–O"}, {"frequency_cm-1": 323, "symmetry": "B2u", "allowed_in": "neither Raman nor infrared", "gruneisen_parameter": 2.74, "slope_cm-1_per_GPa": 7.8, "kinetic_energy_and_motion": "O 85%; stretches Nd–O"}, {"frequency_cm-1": 329, "symmetry": "A2u", "allowed_in": "infrared", "gruneisen_parameter": 2.07, "slope_cm-1_per_GPa": 6.0, "kinetic_energy_and_motion": "O 86%; stretches Nd–O"}, {"frequency_cm-1": 343, "symmetry": "A2g", "allowed_in": "neither Raman nor infrared", "gruneisen_parameter": 1.9, "slope_cm-1_per_GPa": 5.8, "kinetic_energy_and_motion": "O 99%; stretches Nd–O"}, {"frequency_cm-1": 344, "symmetry": "B1g", "allowed_in": "Raman", "gruneisen_parameter": 2.38, "slope_cm-1_per_GPa": 7.2, "kinetic_energy_and_motion": "O 97%; stretches Nd–O"}, {"frequency_cm-1": 345, "symmetry": "Eg", "allowed_in": "Raman", "gruneisen_parameter": 1.49, "slope_cm-1_per_GPa": 4.6, "kinetic_energy_and_motion": "O 96%; stretches Nd–O"}, {"frequency_cm-1": 359, "symmetry": "Eg", "allowed_in": "Raman", "gruneisen_parameter": 2.23, "slope_cm-1_per_GPa": 7.1, "kinetic_energy_and_motion": "O 97%; stretches Nd–O"}, {"frequency_cm-1": 369, "symmetry": "B1u", "allowed_in": "neither Raman nor infrared", "gruneisen_parameter": 1.5, "slope_cm-1_per_GPa": 4.9, "kinetic_energy_and_motion": "O 98%; stretches Nd–O"}, {"frequency_cm-1": 385, "symmetry": "Eu", "allowed_in": "infrared", "gruneisen_parameter": 1.66, "slope_cm-1_per_GPa": 5.6, "kinetic_energy_and_motion": "O 98%; stretches Nd–O"}, {"frequency_cm-1": 391, "symmetry": "A1g", "allowed_in": "Raman", "gruneisen_parameter": 1.56, "slope_cm-1_per_GPa": 5.4, "kinetic_energy_and_motion": "O 92%; stretches Nd–O"}, {"frequency_cm-1": 456, "symmetry": "Eg", "allowed_in": "Raman", "gruneisen_parameter": 1.52, "slope_cm-1_per_GPa": 6.1, "kinetic_energy_and_motion": "O 94%; stretches Nd–O"}, {"frequency_cm-1": 470, "symmetry": "B2g", "allowed_in": "Raman", "gruneisen_parameter": 1.32, "slope_cm-1_per_GPa": 5.5, "kinetic_energy_and_motion": "O 98%; stretches Nd–O"}, {"frequency_cm-1": 477, "symmetry": "A2u", "allowed_in": "infrared", "gruneisen_parameter": 1.1, "slope_cm-1_per_GPa": 4.6, "kinetic_energy_and_motion": "O 96%; stretches Nd–O"}, {"frequency_cm-1": 478, "symmetry": "A1g", "allowed_in": "Raman", "gruneisen_parameter": 1.38, "slope_cm-1_per_GPa": 5.8, "kinetic_energy_and_motion": "O 96%; stretches Nd–O"}, {"frequency_cm-1": 718, "symmetry": "A1u", "allowed_in": "neither Raman nor infrared", "gruneisen_parameter": 1.83, "slope_cm-1_per_GPa": 11.6, "kinetic_energy_and_motion": "H 97%; stretches Nd–H"}, {"frequency_cm-1": 733, "symmetry": "B1g", "allowed_in": "Raman", "gruneisen_parameter": 1.27, "slope_cm-1_per_GPa": 8.2, "kinetic_energy_and_motion": "H 97%; stretches Nd–H"}, {"frequency_cm-1": 769, "symmetry": "Eu", "allowed_in": "infrared", "gruneisen_parameter": 1.48, "slope_cm-1_per_GPa": 10.1, "kinetic_energy_and_motion": "H 98%; stretches Nd–H"}, {"frequency_cm-1": 830, "symmetry": "Eg", "allowed_in": "Raman", "gruneisen_parameter": 1.1, "slope_cm-1_per_GPa": 8.1, "kinetic_energy_and_motion": "H 97%; stretches Nd–H"}, {"frequency_cm-1": 830, "symmetry": "B2u", "allowed_in": "neither Raman nor infrared", "gruneisen_parameter": 0.94, "slope_cm-1_per_GPa": 6.9, "kinetic_energy_and_motion": "H 84%, O 15%; stretches Nd–H"}, {"frequency_cm-1": 861, "symmetry": "A2g", "allowed_in": "neither Raman nor infrared", "gruneisen_parameter": 1.7, "slope_cm-1_per_GPa": 12.9, "kinetic_energy_and_motion": "H 99%; stretches Nd–H"}, {"frequency_cm-1": 876, "symmetry": "Eu", "allowed_in": "infrared", "gruneisen_parameter": 1.13, "slope_cm-1_per_GPa": 8.7, "kinetic_energy_and_motion": "H 98%; stretches Nd–H"}, {"frequency_cm-1": 916, "symmetry": "A2u", "allowed_in": "infrared", "gruneisen_parameter": 0.92, "slope_cm-1_per_GPa": 7.4, "kinetic_energy_and_motion": "H 98%; stretches Nd–H"}, {"frequency_cm-1": 941, "symmetry": "B1u", "allowed_in": "neither Raman nor infrared", "gruneisen_parameter": 1.1, "slope_cm-1_per_GPa": 9.2, "kinetic_energy_and_motion": "H 100%; stretches Nd–H"}, {"frequency_cm-1": 953, "symmetry": "B2u", "allowed_in": "neither Raman nor infrared", "gruneisen_parameter": 1.71, "slope_cm-1_per_GPa": 14.4, "kinetic_energy_and_motion": "H 97%; stretches Nd–H"}, {"frequency_cm-1": 985, "symmetry": "A1g", "allowed_in": "Raman", "gruneisen_parameter": 0.75, "slope_cm-1_per_GPa": 6.5, "kinetic_energy_and_motion": "H 95%; stretches Nd–H"}, {"frequency_cm-1": 990, "symmetry": "Eu", "allowed_in": "infrared", "gruneisen_parameter": 1.42, "slope_cm-1_per_GPa": 12.4, "kinetic_energy_and_motion": "H 99%; stretches Nd–H"}, {"frequency_cm-1": 998, "symmetry": "B1g", "allowed_in": "Raman", "gruneisen_parameter": 1.66, "slope_cm-1_per_GPa": 14.7, "kinetic_energy_and_motion": "H 99%; stretches Nd–H"}, {"frequency_cm-1": 1013, "symmetry": "Eg", "allowed_in": "Raman", "gruneisen_parameter": 1.44, "slope_cm-1_per_GPa": 12.9, "kinetic_energy_and_motion": "H 97%; stretches Nd–H"}, {"frequency_cm-1": 1048, "symmetry": "Eg", "allowed_in": "Raman", "gruneisen_parameter": 1.17, "slope_cm-1_per_GPa": 10.8, "kinetic_energy_and_motion": "H 99%; stretches Nd–H"}, {"frequency_cm-1": 1061, "symmetry": "A2u", "allowed_in": "infrared", "gruneisen_parameter": 1.27, "slope_cm-1_per_GPa": 11.9, "kinetic_energy_and_motion": "H 98%; stretches Nd–H"}, {"frequency_cm-1": 1080, "symmetry": "A1g", "allowed_in": "Raman", "gruneisen_parameter": 1.34, "slope_cm-1_per_GPa": 12.8, "kinetic_energy_and_motion": "H 97%; stretches Nd–H"}, {"frequency_cm-1": 1089, "symmetry": "B2g", "allowed_in": "Raman", "gruneisen_parameter": 1.05, "slope_cm-1_per_GPa": 10.1, "kinetic_energy_and_motion": "H 98%; stretches Nd–H"}], "bulk_modulus_GPa": 113, "percent_change_of_axes_for_1_percent_of_volume": {"a": 0.32, "c": 0.37}}, "ground_state": {"method": "r²SCAN", "program": "our DFT code", "energy_above_hull_meV_per_atom": 25, "magnetic_order_without_4f_moments": "none"}, "notes_on_the_results": {"notes": ["A separate calculation of its harmonic spectrum, by frozen waves, found no imaginary mode at its own wavevectors.", "The remaining notes are on the crystal's structure and ground state.", "The crystal lies 25 meV per atom above another structure of this formula, one from our own calculations in space group P-62m."]}, "run_times": {"this_property": ["Our DFT code, r²SCAN relaxation in a fixed cell, 5 runs (24 atoms, 175 k-points): from 10 s (1 step) to 25 s (4 steps) on 16 vCPUs (AMD EPYC), summing to 82 s.", "Our DFT code, r²SCAN DFPT Γ-point phonons with their ground state, 3 runs (24 atoms, 48 k-points): 2.8 to 7.3 min each on 16 vCPUs, summing to 13 min.", "Together these used 3.9 vCPU-hours."]}}